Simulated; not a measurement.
{"formula": "RaAl2Br8", "space_group": "P2/c", "property": "relaxed structure and formation energy", "method": {"name": "r²SCAN+rVV10", "program": "dft", "known_error": "On layered crystals in our tests, it missed measured formation enthalpies by 0.08 eV per atom and volumes by 1.9% on average."}, "notes": ["The values with spin–orbit coupling rest on a further run, with no atom moved. All the others leave it out.", "The hull is built from a list of measured and predicted phases of these elements, in the same method. Most of those were relaxed by a learned potential and then loosely by DFT, which in a few left the potential's cell as it was.", "A label such as Br1 counts that element's sites, in the structure's order.", "The formation energy is relative to bcc Ra, fcc Al and solid Br₂.", "Our list of phases has no other structure of this formula, so none was compared.", "Nearly all the compounds of Ra from which the hull is built are copies of like elements' compounds, so a missing competing phase is likelier than usual.", "Radium has no stable isotope, so this crystal is radioactive.", "The gap of a halide in r²SCAN+rVV10 is typically 25 to 35% too narrow, by our tests."], "caution": "Some of these results are doubtful; see the notes after them.", "structure": {"cell": {"a": 8.391, "b": 7.396, "c": 13.069, "beta": 103.9}, "sites": [["Ra", "2e", 0, 0.1422, 0.25], ["Al", "4g", 0.2184, 0.2851, 0.9504], ["Br", "4g", 0.0609, 0.2251, 0.6021], ["Br", "4g", 0.2783, 0.428, 0.4014], ["Br", "4g", 0.3015, 0.2677, 0.1319], ["Br", "4g", 0.3544, 0.0772, 0.8708]], "relaxed_in": "r²SCAN+rVV10", "before_relaxation": {"source": "a guess, made by putting other elements into another crystal's structure, with its cell estimated from like compounds, by learned potentials and a fit to DFT's volumes", "space_group": "P2/c", "cell": {"a": 8.44, "b": 7.646, "c": 13.236, "beta": 100.77}, "sites": [["Ra", "2e", 0, 0.1594, 0.25], ["Al", "4g", 0.2041, 0.2632, 0.9467], ["Br", "4g", 0.0698, 0.2075, 0.5901], ["Br", "4g", 0.2663, 0.4727, 0.3787], ["Br", "4g", 0.2991, 0.2748, 0.1225], ["Br", "4g", 0.3386, 0.0449, 0.8755]]}}, "values": {"formation_energy_eV_per_atom": -1.617, "energy_above_hull_meV_per_atom": 0, "cohesive_energy_eV_per_atom": 3.53, "band_gap_eV": 4.86, "gap_is_direct": false, "least_direct_gap_eV": 4.91, "density_g_per_cm3": 3.88, "volume_Å3_per_atom": 35.78, "magnetic_order": "none", "formation_energy_with_spin_orbit_eV_per_atom": -1.612, "band_gap_with_spin_orbit_eV": 4.83, "least_direct_gap_with_spin_orbit_eV": 4.88, "dimensions_of_bonding": 2, "is_polar": false, "nearest_neighbours_Å": {"Al–Br": 2.31, "Ra–Br": 3.39}, "neighbours": {"Ra": "8 Br at 3.39 to 3.44 Å", "Al": "4 Br (3 at 2.31 and 1 at 2.32 Å) [AlBr₄ tetrahedron]", "Br1": "1 Al at 2.32 Å and 1 Ra at 3.44 Å", "Br2": "1 Al at 2.31 Å and 1 Ra at 3.41 Å", "Br3": "1 Al at 2.31 Å and 1 Ra at 3.39 Å", "Br4": "1 Al at 2.31 Å and 1 Ra at 3.42 Å"}, "lowest_mixture_of_other_formulas": [{"formula": "AlBr3", "space_group": "C2/m", "share_of_atoms": 0.727, "formation_energy_eV_per_atom": -1.246, "structure_is_by_analogy": true}, {"formula": "RaBr2", "space_group": "Pnma", "share_of_atoms": 0.273, "formation_energy_eV_per_atom": -2.511, "structure_is_by_analogy": true}], "energy_above_that_mixture_meV_per_atom": -26}, "notes_on_the_results": {"notes": ["DFT reaches this structure both by itself and after a learned potential has taken the relaxation's first steps. No distortion of lower symmetry was looked for, except any that an order of spins or orbitals brings, so the crystal may be unstable against one.", "The crystal's relaxation moved far from the starting structure.", "Through its 8 Br, Ra shares edges with 2 Al, and corners with 4 Al. Through its 4 Br, Al shares an edge with 1 Ra, and corners with 2 Ra.", "The strongest bonds, judged by their lengths, form layers, and the shortest contact between those is Br–Br at 3.84 Å.", "The AlBr₃ in the mixture lies 26 meV per atom below a measured form, which is in space group P2_1/c (COD 1557154).", "No moments survive from a start with parallel spins.", "The band gap is indirect, from the zone-boundary point k = (0.5, 0, 0) to Γ. The least direct gap lies at Γ. Here k is in the reciprocal axes of the conventional cell."]}, "run_times": {"relaxation_and_ground_state": ["The learned potential PET-MAD, first guess at the structure, which DFT may not use (22 atoms): 13 s on 4 vCPUs (AMD EPYC).", "r²SCAN+rVV10 single point, 2 runs (22 atoms, 12 k-points, spin-polarised): 37 to 47 s each on 16 vCPUs (Intel Xeon).", "r²SCAN+rVV10 single point (22 atoms, 12 k-points): 94 s on 4 vCPUs (Intel Xeon).", "r²SCAN+rVV10 relaxation, 5 runs (22 atoms): from 34 s (60 k-points, 2 steps) to 4.8 min (12 k-points, 15 steps) on 16 vCPUs, summing to 8.4 min.", "r²SCAN+rVV10 single point with band energies, 2 runs (22 atoms, 12 k-points): 11 s (bands at 10 k-points) and 60 s (bands at 59 k-points) on 16 vCPUs.", "r²SCAN+rVV10+SOC single point with band energies (22 atoms, 12 k-points, bands at 12 k-points): 4.3 min on 16 vCPUs (Intel Xeon).", "Together these used 4.2 vCPU-hours."]}}